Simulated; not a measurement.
{"formula": "SrPdSnGe2", "space_group": "I4mm", "property": "surface energy and work function", "of": {"face": "(0 0 1)", "terminations": ["Sr, with Sn at 1.07 Å beneath it as cut", "Pd, with 2 Ge at 0.99 Å beneath it as cut"]}, "method": {"name": "r²SCAN on a slab", "program": "dft", "known_error": "In our r²SCAN tests, work functions were 0.2 eV too low on average and up to 0.7 (37 faces of 16 crystals), and five elements' mean surface energies within 21% of measurement; compounds' are untested."}, "notes": ["The surface stress is rough: in our test on one face of a metal, it went from 0.8 to 1.9 N/m with the mesh and the thickness.", "The cut breaks 18.5 Sr–Ge (3.46 Å), 18.5 Sr–Pd (3.65 Å) and 4.6 Pd–Sn (2.65 Å) bonds per nm², for the two new faces together.", "The slab's two sides differ, so its energy and stress are their means, and any pair of numbers is in the order of the terminations.", "The slab is bare and stoichiometric. A learned potential (PET-OMat) chose its cut and starting positions, from which r²SCAN relaxed it, with its middle held. A reconstruction may have been missed, and no other thickness was tried.", "The values leave out spin–orbit coupling."], "structure": {"cell": {"a": 4.649, "c": 10.48}, "sites": [["Sr", "2a", 0, 0, 0], ["Pd", "2a", 0, 0, 0.3496], ["Sn", "2a", 0, 0, 0.6025], ["Ge", "4b", 0, 0.5, 0.2554]], "relaxed_in": "r²SCAN", "starting_structure": "a calculated one from the Open Quantum Materials Database", "slab": {"atoms": 15, "thickness_A": 15.7, "surface_cell": {"a": 4.65, "b": 4.65, "gamma": 90.0}}}, "values": {"mean_surface_energy_J_per_m2": 0.86, "work_function_eV": [2.43, 4.68], "mean_tensile_surface_stress_averaged_over_directions_N_per_m": -0.1, "outer_atoms_move_out_from_slab_middle_A": [{"Sr": -0.38}, {"Pd": -0.15}]}, "ground_state": {"method": "r²SCAN", "program": "dft", "energy_above_hull_meV_per_atom": 31, "magnetic_order": "none"}, "notes_on_the_results": {"notes": ["Another cut of this face gives 0.85 J/m², as the mean of its two sides."]}, "run_times": {"this_property": ["The learned potential PET-OMat, first guess at the structure, which DFT may not use (5 atoms): 8 s on 4 vCPUs (AMD EPYC).", "The learned potential PET-OMat, screening and relaxations of candidate slabs, 4 runs (at most 112 atoms): from 31 s (1 face) to 3.5 min (12 faces) on 16 vCPUs (AMD EPYC), summing to 5.3 min.", "r²SCAN relaxation in a fixed cell, 5 runs (cell with vacuum): from 25 s (15 atoms, 64 k-points, 4 steps) to 2.8 min (40 atoms, 32 k-points, 5 steps) on 16 vCPUs, summing to 5.4 min.", "r²SCAN single point, 7 runs: from 27 s (5 atoms, 2,016 k-points) to 86 s (40 atoms, 60 k-points, cell with vacuum) on 16 vCPUs (AMD EPYC), summing to 5.0 min.", "r²SCAN single point, 3 runs: from 83 s (15 atoms, 144 k-points, cell with vacuum) to 1.8 min (5 atoms, 2,304 k-points) on 4 vCPUs (Intel Xeon), summing to 4.6 min.", "Together these used 4.5 vCPU-hours.", "These runs were for 5 cuts of its faces together."]}}